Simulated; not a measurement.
{"formula": "K2PbUTe4", "space_group": "P2/m", "property": "relaxed structure and formation energy", "method": {"name": "r²SCAN+rVV10", "program": "dft", "known_error": "On compounds of Pa to Cm in our tests, with or without rVV10, it missed over 50 measured formation enthalpies by 0.07 to 0.08 eV per atom and 147 volumes by 2.2% on average. Its competing phases and elements may have used any of our builds. Put on one zero, their energies agreed within 0.13 meV per atom in nine of ten, but about one magnetic run in fifty ended in another state."}, "notes": ["A learned potential took the relaxation's first steps, and DFT finished it. No distortion of lower symmetry was looked for, except any that an order of spins or orbitals brings, so the crystal may be unstable against one.", "The values with spin–orbit coupling rest on a further run, with no atom moved and the spins started along c. All the others leave it out. With Pa to Cm we haven't tested the coupling's effect on the formation energy against measurement, and it can differ much between functionals and between programs.", "The hull is built from a list of measured and predicted phases of these elements, in the same method. Most of those were relaxed by a learned potential and then loosely by DFT, which in a few left the potential's cell as it was.", "In our tests the cohesive energies of Th to Cm missed by up to 1 eV per atom.", "Without spin–orbit coupling, which lowers free atoms of Tl, Pb, Bi and Po, the cohesive energy is too high.", "A label such as K1 counts that element's sites, in the structure's order.", "The formation energy is relative to bcc K, fcc Pb, α-U and trigonal Te.", "Our list of phases has no other structure of this formula, so none was compared.", "A partly filled 5f shell has several states in r²SCAN, and a calculation can end in one that is up to 0.1 eV per atom above the lowest, with another gap and another ranking of the magnetic orders.", "The moments on uranium are the spins alone, without the orbital moment, which opposes the spin and is usually as large or larger. The real moments on uranium, and their order, may be quite different, or they may vanish.", "Uranium has no stable isotope, so this crystal is radioactive.", "Its gap is called direct or indirect in the zone of the magnetic cell, which is twice as large as the crystal's primitive cell and folds its bands.", "With moments on an open 5f shell, the gap in r²SCAN+rVV10 was typically one to two thirds of HSE06's in our tests, both without spin–orbit coupling, which may narrow them.", "With spin–orbit coupling a gap in r²SCAN+rVV10 is usually too narrow, so it needn't be nearer the real one than the gap without.", "r²SCAN+rVV10 can choose the wrong magnetic order, or give one to a crystal that really has none."], "values": {"formation_energy_eV_per_atom": -1.05, "energy_above_hull_meV_per_atom": 0, "cohesive_energy_eV_per_atom": 3.67, "band_gap_eV": 0.53, "gap_is_direct": false, "least_direct_gap_eV": 0.79, "density_g_per_cm3": 5.83, "volume_Å3_per_atom": 36.83, "magnetic_order": "antiferromagnetic", "kind_of_order_is_decided_in_this_method": true, "net_moment_μB_per_formula_unit": 0.0, "formation_energy_with_spin_orbit_eV_per_atom": -1.023, "band_gap_with_spin_orbit_eV": 0.36, "dimensions_of_bonding": 3, "is_polar": false, "nearest_neighbours_Å": {"U–Te": 3.03, "Pb–Te": 3.23, "K–Te": 3.43}, "neighbours": {"K1": "6 Te (4 at 3.56 and 2 at 3.61 Å) [KTe₆ octahedron, angles 80 to 100°]", "K2": "6 Te (2 at 3.43 and 4 at 3.46 Å) [KTe₆ octahedron, angles 79 to 101°]", "Pb": "6 Te (2 at 3.23 and 4 at 3.24 Å) [PbTe₆ octahedron, angles 83 to 97°]", "U": "6 Te (2 at 3.03 and 4 at 3.12 Å) [UTe₆ octahedron, angles 85 to 95°]", "Te1": "1 U at 3.03 Å, 2 Pb at 3.24 Å and 3 K (2 at 3.46 and 1 at 3.61 Å)", "Te2": "2 U at 3.12 Å, 1 Pb at 3.23 Å and 3 K (1 at 3.43 and 2 at 3.56 Å)"}, "lowest_mixture_of_other_formulas": [{"formula": "K2UTe3", "space_group": "C2/m", "share_of_atoms": 0.75, "formation_energy_eV_per_atom": -1.228, "structure_is_from": "the Materials Project"}, {"formula": "PbTe", "space_group": "Fm-3m", "share_of_atoms": 0.25, "formation_energy_eV_per_atom": -0.489, "structure_is_from": "the Materials Project"}], "energy_above_that_mixture_meV_per_atom": -6}, "structure": {"cell": {"a": 8.001, "b": 4.598, "c": 8.414, "beta": 107.89}, "sites": [["K", "1a", 0, 0, 0], ["K", "1e", 0.5, 0.5, 0], ["Pb", "1f", 0, 0.5, 0.5], ["U", "1g", 0.5, 0, 0.5], ["Te", "2m", 0.2575, 0, 0.715], ["Te", "2n", 0.2746, 0.5, 0.2873]], "relaxed_in": "r²SCAN+rVV10", "before_relaxation": {"source": "a calculated one from the Alexandria database", "space_group": "P2/m", "cell": {"a": 8.095, "b": 4.618, "c": 8.535, "beta": 107.7}, "sites": [["K", "1a", 0, 0, 0], ["K", "1e", 0.5, 0.5, 0], ["Pb", "1f", 0, 0.5, 0.5], ["U", "1g", 0.5, 0, 0.5], ["Te", "2m", 0.258, 0, 0.712], ["Te", "2n", 0.2792, 0.5, 0.2928]]}}, "notes_on_the_results": {"notes": ["Through its 6 Te, Pb shares edges with 2 Pb and 4 U. Through its 6 Te, U shares edges with 4 Pb and 2 U. That count leaves out K.", "The relaxed crystal is itself among the listed phases, one from Alexandria.", "Spin–orbit coupling changes the gap by at most a third, and on average narrows the direct gaps by under a third of the least one, so the bands are taken not to be inverted by it."]}, "run_times": {"relaxation_and_ground_state": ["The learned potential PET-OMat, first guess at the structure, which DFT may not use (8 atoms): 8 s on 4 vCPUs (AMD EPYC).", "r²SCAN+rVV10 single point, 10 runs (8 atoms): from 85 s (48 k-points, spin-polarised, light settings) to 3.4 min (48 k-points, light settings) on 4 vCPUs (Intel Xeon), summing to 20 min.", "r²SCAN+rVV10 single point, 7 runs (spin-polarised): from 31 s (16 atoms, 24 k-points, light settings) to 3.6 min (32 atoms, 12 k-points, light settings) on 16 vCPUs, summing to 11 min.", "r²SCAN+rVV10 relaxation, 4 runs (spin-polarised): from 2.5 min (8 atoms, 128 k-points, 2 steps) to 3.8 min (8 atoms, 72 k-points, 7 steps) on 16 vCPUs (Intel Xeon), summing to 13 min.", "r²SCAN+rVV10 single point, 5 runs (spin-polarised, light settings): from 6 s (16 atoms, 24 k-points) to 53 s (32 atoms, 18 k-points) on 16 vCPUs, summing to 1.7 min.", "r²SCAN+rVV10 single point with band energies, 3 runs (16 atoms, spin-polarised): from 91 s (24 k-points, bands at 11 k-points) to 3.6 min (64 k-points, bands at 81 k-points) on 16 vCPUs (Intel Xeon), summing to 8.2 min.", "r²SCAN+rVV10+SOC single point with band energies, 2 runs (16 atoms, 24 k-points): 95 s (with a search for the band edges over many further k-points) and 2.4 min (bands at 11 k-points) on 16 vCPUs (Intel Xeon).", "Together these used 11 vCPU-hours."]}}